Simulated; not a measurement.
{"formula": "Mg4Rh2In3", "space_group": "C2/m", "property": "orbital make-up of the electronic states", "method": {"name": "r²SCAN, with Löwdin's projections of the states", "program": "our DFT code", "known_error": "In our tests on 61 crystals, our DFT code and VASP agreed within 0.05 eV on a centre and 1 point on a share nine times in ten, but another choice of orbitals often changes a share by 10 to 60% of itself, and typically moves a centre by 0.1 eV, or by 0.3 for an early metal's d and 0.7 for a metal's p."}, "notes": ["Our DFT code projects the states on free atoms' orbitals, made orthogonal by Löwdin's method, and our own script averages over energy, so counts and shares are approximate.", "A shell's centre is the mean energy of the middle 80% of its filled states, over all its element's atoms, and its marks are the means around their 10% and 90% points. Its count includes its share of the bonds, so a formally empty shell has one too.", "Energies are from the Fermi level, and states are counted down to −12 eV, or −17 for In 5s and In 5p. A shell may have gaps between its marks, so its centre is a mean and needn't be a level. Weight in a distant band can pull a mark far out, and the centre too.", "Densities of states are of both spins, and are converged to about 5%, except beside narrow peaks and in dips. Those at the Fermi level are averaged over about 0.1 eV, so beside a steep edge they take in its tail.", "The rest of the states lies in shells that aren't named, such as most elements' outer s, or in no orbital, as between the atoms. Most metals' empty p shells aren't projected on, so their neighbours' counts and shares take in part of that weight.", "These states are calculated without spin–orbit coupling, which would split In 5p."], "values": {"filled_shells": {"Rh 4d": {"electrons_per_atom": 8.7, "centre_eV": -2.14, "lower_mark_eV": -3.5, "upper_mark_eV": -1.0}, "In 5s": {"electrons_per_atom": 1.4, "centre_eV": -5.85, "lower_mark_eV": -8.0, "upper_mark_eV": -2.0}, "In 5p": {"electrons_per_atom": 2.7, "centre_eV": -2.75, "lower_mark_eV": -5.9, "upper_mark_eV": -0.5}}, "states_at_the_fermi_level_per_eV_per_atom": 0.43, "mean_states_per_eV_per_atom_in_ranges_from_the_fermi_level": {"−1.5 to 0 eV": 0.6, "−0.3 to 0 eV": 0.43, "0 to 0.3 eV": 0.35, "0 to 1.5 eV": 0.29}, "shares_at_the_fermi_level_percent": {"In 5p": 47, "Rh 4d": 27, "In 5s": 4, "the rest": 22}, "states_at_the_fermi_level_per_eV_per_atom_of_its_element": {"Rh 4d": 0.52, "In 5s": 0.057, "In 5p": 0.61}}, "structure": {"cell": {"a": 13.989, "b": 4.481, "c": 5.737, "beta": 101.17}, "sites": [["Mg", "4i", 0.2142, 0, 0.1774], ["Mg", "4i", 0.4174, 0, 0.6385], ["Rh", "4i", 0.3991, 0, 0.1021], ["In", "2a", 0, 0, 0], ["In", "4i", 0.1507, 0, 0.6669]], "relaxed_in": "r²SCAN", "starting_structure": "a calculated one from the Alexandria database"}, "ground_state": {"method": "r²SCAN", "program": "our DFT code", "energy_above_hull_meV_per_atom": 17, "magnetic_order": "none"}, "notes_on_the_results": {"notes": ["Within 1.5 eV of the Fermi level the density of states, per eV and atom and averaged over about 0.1 eV, is highest (1.02) at −1.45 eV. Within 1.5 eV of the Fermi level it is lowest (0.26) at +0.65 eV."]}, "run_times": {"this_property": ["Our DFT code, r²SCAN single point with density of states (9 atoms, 448 k-points, 3,072-point k-mesh for the density of states): 51 s on 16 vCPUs (AMD EPYC)."]}}